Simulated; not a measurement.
{"formula": "NiRu", "space_group": "Pmmn", "property": "magnetic ground state among collinear orders", "method": {"name": "r²SCAN", "program": "dft", "known_error": "On metals of V to Ni other than oxides and halides in our tests, it told rightly whether a magnet has a net moment or is an antiferromagnet in 82 of 96, made strong magnets' net moments 14% too large on average, and gave moments to 13 of 22 that have no magnetic order. Its competing phases and elements may have used any of our builds. Put on one zero, their energies agreed within 0.13 meV per atom in nine of ten, but about one magnetic run in fifty ended in another state."}, "notes": ["The moments are spins alone, and a site's is that within a sphere whose radius is about 0.4 of its atom's shortest bond.", "Plain r²SCAN's moments in the antiferromagnetic metals that we tested were about right where the measured ones are large, but 1 to 2 μB too high where those are about 2 μB or less. Plain r²SCAN also gives moments, small or large, to many metals that have no magnetic order."], "caution": "Some of these results are doubtful; see the notes after them.", "values": {"magnetic_order": "antiferromagnetic", "kind_of_order_is_decided_in_this_method": false, "net_moment_μB_per_formula_unit": 0.0, "site_moments_μB": {"Ni": [0.34, -0.34], "Ru": [0.16, -0.16]}, "list_of_orders": [{"order": "the ground state's order (spins opposed in all of the Ru–Ru pairs at 2.57 Å, none of the Ni–Ni pairs at 4.48 Å, none at 4.49 Å and all at 4.52 Å)", "energy_meV_per_magnetic_atom": -1.4}, {"order": "spins opposed in none of the Ni–Ni pairs at 4.48 Å, none at 4.49 Å and all at 4.52 Å (0.1 μB on Ru)", "energy_meV_per_magnetic_atom": -1.4}, {"order": "no moments", "energy_meV_per_magnetic_atom": 0}]}, "structure": {"origin_choice": 2, "cell": {"a": 2.63, "b": 3.625, "c": 5.085}, "sites": [["Ni", "2a", 0.25, 0.25, 0.1134], ["Ru", "2a", 0.25, 0.25, 0.6243]], "relaxed_in": "r²SCAN", "starting_structure": "a calculated one from the Alexandria database"}, "ground_state": {"method": "r²SCAN", "program": "dft", "energy_above_hull_meV_per_atom": 113}, "notes_on_the_results": {"notes": ["By their coarse meshes of k-points, the list's energies can be several meV off.", "The magnetic order is undecided, since the lowest states are too close to rank with confidence. The values are for one of them. Spins are parallel out to 4.49 Å, and opposed in all of the Ni–Ni pairs at 4.53 Å and in all at 5.09 Å. The spins form (001) layers 1.1 to 3.9 Å apart, two up and two down. DFT often gives a metal weak moments that the real one lacks, so this one's may not be real.", "This is the lowest state found from 23 collinear starts. The list's distances and energies, per Ni, are from rougher runs with fewer k-points, on the structure relaxed from parallel spins. With the two compared states relaxed and with the full k-points, this state lies 1.8 meV per Ni below the state without moments."]}}